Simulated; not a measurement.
{"formula": "FeCr2O4", "space_group": "Fd-3m", "property": "relaxed structure and ground state", "method": {"name": "optB88-vdW", "program": "VASP 6.6.1", "in_general": "The crystal is relaxed with density functional theory in VASP, a plane-wave PAW code, using optB88-vdW, a nonlocal van der Waals functional, with spin. DFT starts from a learned potential's guess (PET-MAD or PET-OMat) where that lies near the starting structure, and from the starting structure too where the guess goes far. A few collinear magnetic orders are tried wherever a moment survives, and the relaxation keeps the starting symmetry unless such an order lowers it. All this is at 0 K, for perfectly ordered crystals, without zero-point energy, spin–orbit coupling or a Hubbard U. VASP gives the energies, forces and stresses, and our own optimiser moves the atoms and the cell, with the stress corrected for the finite cutoff.", "caveats": ["This functional's exchange is a GGA's, which makes a magnetic insulator's gap far too narrow, or closes it. In our test rev-vdW-DF2 gave NiCl₂ 1.0 eV, where HSE06 gave 4.2.", "The ground state's runs didn't search the filling of the open d or f shell, so a state of lower energy, perhaps with a gap, may have been missed."]}, "notes": ["This functional's exchange is a GGA's, which makes a magnetic insulator's gap far too narrow, or closes it. In our test rev-vdW-DF2 gave NiCl₂ 1.0 eV, where HSE06 gave 4.2."], "values": {"volume_Å3_per_atom": 10.42, "density_g_per_cm3": 5.1, "formation_energy_eV_per_atom": -1.95, "band_gap_eV": 0.0, "magnetic_order": "ferrimagnetic", "net_spin_moment_μB_per_formula_unit": 1.0, "largest_atomic_spin_moment_μB": 3.08}, "structure": {"origin_choice": 2, "cell": {"a": 8.355}, "sites": [["Fe", "8a", 0.125, 0.125, 0.125], ["Cr", "16d", 0.5, 0.5, 0.5], ["O", "32e", 0.2608, 0.2608, 0.2608]], "relaxed_in": "optB88-vdW", "starting_structure": "a measured one from the Crystallography Open Database", "before_relaxation": {"space_group": "Fd-3m", "origin_choice": 2, "cell": {"a": 8.376}, "sites": [["Fe", "8a", 0.125, 0.125, 0.125], ["Cr", "16d", 0.5, 0.5, 0.5], ["O", "32e", 0.2627, 0.2627, 0.2627]]}}, "measured": ["Measured at an unlisted temperature: a = 8.376 Å (Lenaz et al., Physics and Chemistry of Minerals, 2004; COD 9007325). The relaxed volume is 0.8% smaller. In the measured cell, the relaxed fractional coordinates put every atom within 0.03 Å of its measured place."], "notes_on_the_results": {"notes": ["Relaxed FeCr₂O₄: space group Fd-3m, 14 atoms in the primitive cell, 10.42 Å³ per atom, 5.10 g/cm³", "Neighbours: Fe has 4 O at 1.96 Å [FeO₄ tetrahedron]. Cr has 6 O at 2.00 Å [CrO₆ octahedron, angles 85 to 95°]. O has 1 Fe at 1.96 Å and 3 Cr at 2.00 Å. The shortest Cr–Cr distance is 2.95 Å, Fe–Cr 3.46 Å and Fe–Fe 3.62 Å.", "Formation energy: −1.950 eV per atom, from ferromagnetic bcc Fe (space group Im-3m), antiferromagnetic bcc Cr (space group Im-3m) and O₂ molecules.", "Magnetism: undecided, since the lowest states are too close to rank with confidence. One has a net moment of 2.0 μB per formula unit, and the results here are for another, which is ferrimagnetic, with a net moment of 1.00 μB per formula unit (μ₀M = 0.160 T). Spins are opposed in half of the Cr–Cr pairs at 2.95 Å and in 3/4 of the Cr–Fe pairs at 3.46 Å. The moments within atomic spheres, whose radii are about 0.4 of each atom's shortest bond and so grow with it, are Fe 3.08; Cr 2.33 and −2.34; O 0.06 μB.", "This is the lowest state found from 19 collinear starts. On the structure relaxed from parallel spins, rougher runs with fewer k-points give the states these energies in meV per Fe or Cr atom, by the share of pairs that are opposed: Cr opposed to Fe (none of Cr–Cr at 2.97 Å, all of Cr–Fe at 3.49 Å and none of Fe–Fe at 3.64 Å), −123; this order (half of Cr–Cr at 2.97 Å, 3/4 of Cr–Fe at 3.49 Å and none of Fe–Fe at 3.64 Å), −118; 2/3 of Cr–Cr at 2.97 Å, half of Cr–Fe at 3.49 Å and half of Fe–Fe at 3.64 Å, −94; parallel, 0. With each relaxed and with the full k-points, this state lies 128 meV per Fe or Cr atom below parallel spins. The order that is lowest in the list ends 1.4 meV per Fe or Cr atom above this one. The list leaves out further states, from −94 up.", "The Fe ions lie on a symmetry axis with their d level partly filled. Uniform strains that split it led to no clearly lower state, but no run started from a Jahn–Teller distortion that alternates from ion to ion. So optB88-vdW could have missed a gap that needs such a distortion, or an order of the orbitals or charges.", "This order strains the crystal by up to 1.4%, which is averaged out in the structure above.", "Band gap (optB88-vdW): none, so it is a metal. The density of states at the Fermi level, averaged over about 0.1 eV, is 0.84 per eV per atom. Its spin polarisation is 100%, in favour of the minority spin. It is a half-metal: the majority spin has a gap of 1.61 eV, with the Fermi level 1.00 eV above the gap's lower edge."]}, "run_times": {"this_calculation": ["VASP, optB88-vdW single point, 27 runs (14 atoms): from 57 s (3×3×3 k-mesh, spin-polarised, light settings) to 42 min (4×4×4 k-mesh, spin-polarised, light settings) on 16 vCPUs, summing to 1.8 h.", "VASP, optB88-vdW single point, 2 runs (28 atoms, spin-polarised, light settings): 3.9 min (64 k-points) and 8.9 min (54 k-points) on 32 vCPUs.", "The learned potential PET-OMat, finite-difference Hessian to precondition DFT's relaxation, 6 runs: from 9 s to 14 s (both of those: 14 atoms) on 4 vCPUs (AMD EPYC), summing to 68 s.", "VASP, optB88-vdW relaxation, 5 runs (14 atoms, spin-polarised): from 5.7 min (5×5×5 k-mesh, 4 steps) to 20 min (7×7×7 k-mesh, 3 steps) on 16 vCPUs, summing to 59 min.", "VASP, optB88-vdW relaxation (28 atoms, 64 k-points, spin-polarised, 4 steps): 46 min on 32 vCPUs (Intel Xeon).", "VASP, optB88-vdW single point with band energies (14 atoms, 7×7×7 k-mesh, bands at 136 k-points, spin-polarised): 19 min on 16 vCPUs (AMD EPYC).", "Together these used 82 vCPU-hours."]}}